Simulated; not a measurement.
{"formula": "Y3Ir7B2", "space_group": "R-3m", "property": "Bader charges", "method": {"name": "r²SCAN, with Bader's analysis of the density", "program": "our DFT code", "known_error": "In our tests on over 100 crystals, our DFT code's and VASP's mean charges of an element differed by 0.01 e in the median, and by about 0.3 e at most, in perchlorates, where our DFT code's match a calculation with all the electrons."}, "notes": ["Sites are numbered by element in the order of the structure's list, and are given only where an element's atoms differ by 0.05 e or more.", "A Bader charge is not an oxidation state: in a salt it's usually smaller, and in an alloy it also counts how the atoms share the space.", "Our own script averages the atoms' charges, and gives any maximum of the density on a bond between two like atoms of a non-metal or metalloid to those atoms.", "Electrons between the atoms, as in an electride, count as an atom's unless the density has a maximum there.", "The values leave out spin–orbit coupling."], "structure": {"cell": {"a": 5.386, "c": 22.487}, "sites": [["Y", "3a", 0, 0, 0], ["Y", "6c", 0, 0, 0.1436], ["Ir", "3b", 0, 0, 0.5], ["Ir", "18h", 0.1665, 0.8335, 0.4026], ["B", "6c", 0, 0, 0.3352]], "relaxed_in": "r²SCAN", "starting_structure": "a calculated one from the Alexandria database"}, "values": {"mean_charges_e": {"Y": 1.76, "Ir": -0.78, "B": 0.11}, "charges_of_unlike_sites_e": {"Y1": 1.81, "Y2": 1.73}, "mean_basin_volumes_Å3": {"Y": 13.9, "Ir": 19.0, "B": 6.7}}, "ground_state": {"method": "r²SCAN", "program": "our DFT code", "energy_above_hull_meV_per_atom": 32, "magnetic_order": "none"}, "run_times": {"this_property": ["Our DFT code, r²SCAN single point with Bader charges (12 atoms, 500 k-points): 44 s on 4 vCPUs (AMD EPYC)."]}}